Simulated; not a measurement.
{"film": "amorphous InGaZnO₄", "defect": "an oxygen vacancy", "method": "Plane-wave PAW DFT in VASP 6.6.1, with the potentials In_d, Ga_d_GW, Zn, O and H, at 450 eV, in a periodic amorphous cell of about 72 metal atoms, made self-consistent at the one k-point (¼, ¼, ¼). Each run begins with a rough one in PBEsol, which in a charged cell gives a BRMIX warning, as it starts from neutral atoms. Every run is a single point at a structure that r²SCAN relaxed in our DFT code, in a cell that a learned potential had quenched. A defect's structure is a minimum from a search about one site. It needn't be the lowest there, nor its charge the stable one. The cell has one defect for about 100 O, and a uniform background cancels any charge. Its O are matched to the perfect film's by the least movement, which also names any vacant site, and a distance from the defect is from the nearest of that site and its H. r²SCAN and LAK are meta-GGAs, and HSE06 is a screened hybrid. A quadrupole coupling, as NMR sees it, is C_Q = eQV_zz/h, where V_zz is the largest principal value in size of the electric field gradient at the nucleus, with the atoms at rest and no spin. η is that tensor's asymmetry, from 0 to 1, and near 1 the sign of C_Q means little. Q is 2.85783 for ²H, −25.58 for ¹⁷O, 772 for ¹¹⁵In, 107 for ⁷¹Ga and 122 for ⁶⁷Zn, in mb (Pyykkö, Mol. Phys. 116, 1328, 2018), the last good to 8%. The cores are frozen, so their polarisation is left out. The atoms described are any H, any hydroxyl's O, the nearest metal to any H on metal and, where electrons are trapped, the nearby metal or pair of metals whose spheres gain most s electrons in r²SCAN. Beside an H, those must also match the metals that hold the electrons in our DFT code. If that leaves no O or no metal, the most changed one is added, which is that within 4 Å whose 1s level the defect moves most, up or down. In, Ga and Zn count as bonded to O within 2.65, 2.35 and 2.5 Å, and to H within 2.45, 2.2 and 2.25, and H to O within 1.3.", "film's_making": "The film is modelled by 8 cubic, periodic and stoichiometric cells of 168 atoms, with no surface and no hydrogen of their own. A learned potential cooled each from a melt, at 10 K/ps from 1,900 to 700 K, at no pressure. r²SCAN relaxed the cells to zero pressure, though a cube keeps a shear stress of about 1 GPa, and aged them: it put a vacancy (neutral, and +2) or a proton at each O, or a hydride beside each metal atom, relaxed, undid that and relaxed again, and kept any form that was over 0.04 eV lower with no O–O or metal–metal bond. A wider search can still find lower ones. A sputtered or ALD film isn't made so, and its structure may differ.", "known_errors": "Against PySCF's r²SCAN with all electrons in 11 small molecules, the gradients at In, Ga and Zn were on average 10 to 12% too small with the usual potentials, and 2 to 4% with semicore ones, which free the next s and p shells. With either they were about 4% too small at O, and 3% too large at H. In four cells of amorphous InGaZnO₄, semicore potentials raised In's by 10%, Ga's by 9% and Zn's by 4%. No value here is corrected for that. In five defects' cells with the usual potentials, a cutoff of 600 eV or four k-points moved an element's in r²SCAN by under 1% on average. No larger cell was tried, and no second code has repeated a film.", "lab_check": "Against seven measured couplings of Zn, Ga and O in crystalline oxides and hydroxides, r²SCAN's median miss was 20%, which misses our bar of 15%, LAK's 20% and HSE06's 18%. r²SCAN's were 20 to 26% too small at three Ga, 43% at the one Zn, and up to 17% too large at three O. With semicore potentials, which we tried afterwards, its median miss was 18%. We found none at In or H, or in a film.", "series": "Quadrupole couplings: oxygen vacancies in amorphous InGaZnO₄", "cell": {"name": "cell 1, site 94", "atoms_with_no_defect": "In24 Ga24 Zn24 O96", "side_Å": 12.93, "film's_density_g/cm³": 5.84}, "charge": "+2", "metals_about_the_vacant_site_in_the_perfect_film": "In3", "atoms_within_4_Å_of_the_defect_or_described_below,_by_their_numbers_in_this_cell,_xyz_in_Å": "the vacant site: 0.00 0.00 0.00; O 139: -0.14 -1.81 -0.90; O 153: 1.73 0.82 -0.74; In 13: 0.35 1.95 0.59; In 17: -1.74 -0.56 -1.24; In 3: 1.78 -1.27 -0.39; O 127: 0.52 0.81 2.35; O 166: -2.76 -0.38 0.65; O 162: 1.35 -2.10 1.60; Zn 51: 0.82 1.53 -2.45; O 86: -0.59 0.33 -2.99; O 121: 0.11 2.88 -1.28; In 2: 0.02 -1.17 2.93; O 126: -2.58 1.44 -1.29; O 94: -1.72 2.81 0.84; Ga 38: -2.93 1.40 1.26; O 76: -1.23 -2.53 2.07; O 164: 2.22 -1.37 -2.61; O 72: 3.48 1.05 1.34; Zn 65: -1.81 3.21 -1.21; O 101: 1.59 3.26 1.52; Zn 70: 0.36 -1.22 -3.75", "nuclei": [{"nucleus": "¹⁷O of atom 127", "is": "the most changed O within 4 Å", "neighbours_(and_how_many_O_each_metal_has)": "Zn at 2.02 Å (4 O), In at 2.11 Å (5 O), In at 2.12 Å (5 O), In at 2.27 Å (5 O)", "from_the_defect_Å": 2.54, "in_the_perfect_film": "Zn at 1.98 Å (4 O), In at 2.09 Å (5 O), In at 2.16 Å (5 O), In at 2.16 Å (5 O)", "moved_from_there_Å": 0.28, "in_the_perfect_film_in_r²SCAN": {"C_Q_MHz": -2.24, "η": 0.87}, "C_Q_MHz": {"r²SCAN": 2.67, "LAK": 2.55, "HSE06": 2.82}, "η": {"r²SCAN": 0.66, "LAK": 0.63, "HSE06": 0.66}}, {"nucleus": "¹¹⁵In of atom 13", "is": "the most changed metal within 4 Å", "neighbours": "O at 2.03, 2.09, 2.11, 2.22 and 2.26 Å; nearest metal Zn at 3.07 Å", "from_the_defect_Å": 2.07, "in_the_perfect_film": "O at 2.04, 2.05, 2.13, 2.16 and 2.19 Å; nearest metal Zn at 3.03 Å", "moved_from_there_Å": 0.26, "in_the_perfect_film_in_r²SCAN": {"C_Q_MHz": 323, "η": 0.68}, "C_Q_MHz": {"r²SCAN": -213, "LAK": -211, "HSE06": -228}, "η": {"r²SCAN": 0.57, "LAK": 0.56, "HSE06": 0.55}}], "other_atoms_within_4_Å": {"columns": "the atom (and its neighbours), its distance from the defect in Å, C_Q in MHz in the perfect film in r²SCAN, the same here in r²SCAN, LAK and HSE06, and η here in r²SCAN", "rows": ["O 139 (In3, was In2Zn) 2.03 3.68 5.97 5.60 6.19 0.26", "O 153 (In3Zn, was In2GaZn) 2.05 1.77 2.54 2.46 2.66 0.67", "In 17 (5 O) 2.21 -173 -237 -233 -252 0.65", "In 3 (5 O) 2.22 -161 231 229 244 0.92", "O 166 (In2Ga) 2.86 5.19 5.15 4.93 5.28 0.05", "O 162 (In2GaZn) 2.96 -1.84 2.22 2.07 2.34 0.60", "Zn 51 (4 O) 3.01 23.1 24.9 25.3 25.3 0.46", "O 86 (InGaZn2) 3.07 -1.69 -1.43 -1.41 -1.50 0.64", "O 121 (InZn3) 3.15 -1.23 -1.26 -1.20 -1.33 0.50", "In 2 (5 O) 3.16 236 191 189 202 0.74", "O 126 (InGaZn) 3.23 4.64 5.05 4.81 5.20 0.15", "O 94 (InGaZn2) 3.40 2.37 2.39 2.30 2.51 0.43", "Ga 38 (4 O) 3.48 -15.9 -16.0 -16.1 -16.6 0.46", "O 76 (InGaZn) 3.49 4.95 5.16 4.77 5.36 0.78", "O 164 (InGaZn2, was In2GaZn) 3.69 -3.26 -4.13 -3.98 -4.23 0.44", "O 72 (In2Ga) 3.87 4.20 5.67 5.28 5.94 0.49", "Zn 65 (4 O) 3.88 25.0 21.5 21.9 22.2 0.75", "O 101 (In2Zn) 3.93 3.34 2.76 2.43 2.99 0.34", "Zn 70 (5 O, was 4 O) 3.97 26.4 -16.0 -16.5 -16.7 0.62"]}, "run_times": ["r²SCAN ground state, with core levels and field gradients, in VASP, 2 runs (167 to 168 atoms): 577 to 814 s each on 16 vCPUs (AMD EPYC).", "LAK ground state, with core levels and field gradients, in VASP (167 atoms): 1,067 s on 16 vCPUs (AMD EPYC).", "HSE06 ground state, with core levels and field gradients, in VASP (167 atoms): 2,666 s on 16 vCPUs (Intel Xeon)."]}